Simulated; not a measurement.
{"formula": "BaCr5Se8", "space_group": "C2/m", "property": "phonon spectrum", "method": {"name": "harmonic phonons by finite displacements in r²SCAN", "program": "Our DFT code for the forces and phonopy 4.13 for the interpolation, with our own scripts for the force constants and sums", "known_error": "In our tests of r²SCAN, 11 of 136 crystals with a measured structure had an imaginary mode, and in 7 crystals whose lowest mode was at 20i to 73i cm⁻¹, VASP's lay within 9 cm⁻¹ of it."}, "notes": ["The force constants are from frozen waves at 6 distinct wavevectors, on a superlattice that is at least 7 Å across.", "The electrons are smeared by 0.15 eV, which weakens any anomaly that comes from the Fermi surface.", "The zone's boundary is listed only where a wave doubles the cell.", "The k-points can move a metal's low modes far: in our tests a denser mesh raised one by half in one metal, and made a large imaginary one real in another.", "The dispersion's lines are in the reciprocal axes of the conventional cell, and run from Γ up to the wave that doubles the primitive cell. A point with * is interpolated, which is least sure for the lowest branches, and can make a real mode imaginary. On a superlattice under 10 Å across, a low mode with * can be off by half or more, as one was in our test of HfVGe.", "A negative frequency is an imaginary one.", "Wavevectors q are in the reciprocal axes of the conventional cell.", "The remaining notes are on the crystal's structure and ground state.", "Without a U, r²SCAN can turn an insulating sulfide or selenide with moments into a metal, as r²SCAN did GaV₄S₈ in our tests, though most such metals had no gap in HSE06 either.", "r²SCAN can give a metal moments that are too large, or that the real one lacks, and can choose the wrong order.", "r²SCAN's large moments on Cr made several metals' volumes over 5% too large in our tests."], "caution": "Some of these results are doubtful; see the notes after them.", "values": {"has_imaginary_modes": true, "most_imaginary_frequency_cm-1": -38, "most_imaginary_at": "q = (1/2, 1/2, 1/2)", "highest_frequency_cm-1": 281, "optical_frequencies_at_gamma_cm-1": [21, 51, 60, 70, 71, 87, 89, 93, 105, 106, 116, 117, 123, 132, 134, 137, 140, 151, 154, 161, 164, 165, 173, 192, 206, 209, 209, 212, 217, 217, 234, 234, 237, 253, 262, 267, 270, 272, 281], "frequencies_at_zone_boundary_cm-1": {"q = (1/2, 1/2, 1/2)": [-38, 37, 92, 95, 98, 102, 103, 107, 111, 113, 114, 121, 123, 126, 131, 133, 138, 140, 142, 148, 154, 156, 162, 163, 174, 175, 179, 204, 205, 213, 216, 218, 219, 226, 228, 237, 244, 248, 254, 259, 262, 278], "q = (1/2, 1/2, 0)": [-38, 37, 94, 94, 98, 103, 104, 107, 107, 112, 114, 123, 124, 128, 130, 133, 141, 141, 144, 148, 150, 154, 161, 161, 173, 176, 182, 204, 205, 212, 214, 219, 220, 227, 229, 236, 239, 245, 255, 263, 265, 280], "q = (0, 0, 1/2)": [19, 34, 41, 45, 53, 56, 67, 71, 81, 91, 91, 96, 104, 105, 120, 123, 130, 132, 141, 141, 141, 157, 157, 160, 165, 177, 199, 205, 206, 212, 214, 217, 218, 225, 241, 243, 252, 260, 264, 272, 272, 281], "q = (1, 0, 0)": [20, 37, 38, 44, 50, 62, 71, 72, 84, 85, 92, 94, 107, 110, 113, 121, 132, 133, 137, 144, 145, 153, 154, 160, 167, 177, 198, 206, 209, 210, 214, 219, 221, 228, 236, 243, 251, 260, 270, 271, 274, 275], "q = (1, 0, 1/2)": [22, 30, 41, 45, 49, 68, 69, 71, 72, 84, 87, 96, 110, 114, 116, 129, 130, 133, 142, 142, 149, 152, 155, 160, 162, 178, 185, 205, 206, 211, 213, 218, 222, 235, 237, 246, 258, 259, 264, 270, 272, 274]}, "dispersion_cm-1": {"(ζ, 0, 0)": {"ζ = 0": [0, 0, 0, 21, 51, 60, 70, 71, 87, 89, 93, 105, 106, 116, 117, 123, 132, 134, 137, 140, 151, 154, 161, 164, 165, 173, 192, 206, 209, 209, 212, 217, 217, 234, 234, 237, 253, 262, 267, 270, 272, 281], "ζ = 1/2*": [19, 22, 24, 40, 50, 63, 65, 67, 86, 90, 94, 104, 109, 109, 114, 125, 129, 133, 137, 143, 149, 155, 155, 160, 166, 177, 195, 206, 209, 210, 213, 218, 219, 230, 236, 240, 251, 262, 268, 271, 272, 279], "ζ = 1": [20, 37, 38, 44, 50, 62, 71, 72, 84, 85, 92, 94, 107, 110, 113, 121, 132, 133, 137, 144, 145, 153, 154, 160, 167, 177, 198, 206, 209, 210, 214, 219, 221, 228, 236, 243, 251, 260, 270, 271, 274, 275]}, "(0, ζ, 0)": {"ζ = 0": [0, 0, 0, 21, 51, 60, 70, 71, 87, 89, 93, 105, 106, 116, 117, 123, 132, 134, 137, 140, 151, 154, 161, 164, 165, 173, 192, 206, 209, 209, 212, 217, 217, 234, 234, 237, 253, 262, 267, 270, 272, 281], "ζ = 1/2*": [-38, 37, 93, 96, 97, 104, 104, 106, 107, 108, 117, 122, 126, 128, 130, 134, 139, 141, 146, 146, 151, 154, 159, 163, 171, 177, 182, 204, 205, 212, 214, 219, 220, 225, 231, 236, 238, 245, 254, 262, 266, 279], "ζ = 1": [20, 37, 38, 44, 50, 62, 71, 72, 84, 85, 92, 94, 107, 110, 113, 121, 132, 133, 137, 144, 145, 153, 154, 160, 167, 177, 198, 206, 209, 210, 214, 219, 221, 228, 236, 243, 251, 260, 270, 271, 274, 275]}, "(0, 0, ζ)": {"ζ = 0": [0, 0, 0, 21, 51, 60, 70, 71, 87, 89, 93, 105, 106, 116, 117, 123, 132, 134, 137, 140, 151, 154, 161, 164, 165, 173, 192, 206, 209, 209, 212, 217, 217, 234, 234, 237, 253, 262, 267, 270, 272, 281], "ζ = 1/4*": [17, 23, 25, 40, 50, 58, 64, 67, 89, 90, 95, 98, 104, 110, 120, 125, 129, 133, 140, 141, 147, 156, 158, 161, 166, 176, 195, 206, 207, 212, 213, 216, 221, 227, 238, 240, 253, 261, 265, 271, 272, 281], "ζ = 1/2": [19, 34, 41, 45, 53, 56, 67, 71, 81, 91, 91, 96, 104, 105, 120, 123, 130, 132, 141, 141, 141, 157, 157, 160, 165, 177, 199, 205, 206, 212, 214, 217, 218, 225, 241, 243, 252, 260, 264, 272, 272, 281]}}, "density_of_states": {"bin_width_cm-1": 20, "percent_of_modes": [1, 1, 4, 4, 8, 11, 12, 11, 7, 2, 13, 8, 6, 8, 0], "percent_imaginary": 1.6}, "mean_frequency_cm-1": null, "zero_point_energy_meV_per_atom": null, "vibrational_entropy_J_per_K_mol_atoms": null, "isochoric_heat_capacity_J_per_K_mol_atoms": null}, "structure": {"cell": {"a": 18.691, "b": 3.765, "c": 8.935, "beta": 105.02}, "sites": [["Ba", "2a", 0, 0, 0], ["Cr", "2d", 0, 0.5, 0.5], ["Cr", "4i", 0.157, 0, 0.4717], ["Cr", "4i", 0.2035, 0, 0.8334], ["Se", "4i", 0.0729, 0, 0.6572], ["Se", "4i", 0.2645, 0, 0.3461], ["Se", "4i", 0.3334, 0, 0.0105], ["Se", "4i", 0.4175, 0, 0.6864]], "relaxed_in": "r²SCAN", "starting_structure": "a calculated one from the Alexandria database"}, "ground_state": {"method": "r²SCAN", "program": "our DFT code", "energy_above_hull_meV_per_atom": 25, "magnetic_order": "ferromagnetic"}, "notes_on_the_results": {"notes": ["The imaginary modes weren't calculated again with more k-points, although too few can make one where the bands are steep.", "There are imaginary modes at 2 of the 6 wavevectors that were calculated. The lowest calculated mode is 38i cm⁻¹ at q = (1/2, 1/2, 1/2). It has 100% of its kinetic energy on Ba, and moves the atoms mostly along a. Ba moves furthest. So in r²SCAN the crystal would distort at 0 K, but that functional can invent such a mode in a magnetic metal. In our test it gave a stable ferromagnet (hcp Co) a mode of about 250i cm⁻¹ in two codes, where PBEsol has a real one at 266 cm⁻¹.", "The sums over the modes don't count as values, since they need every mode to be real. With every imaginary mode, which is 1.6% of all, taken as a real one of the same size, the sums over the zone give a mean frequency of 159 cm⁻¹, a zero-point energy of 29.6 meV per atom, and at 298 K an entropy of 35.3 and a heat capacity of 23.6 J/(K·mol of atoms).", "The forces are those of its calculated ferromagnetic order at 0 K."]}, "run_times": {"this_property": ["Our DFT code, r²SCAN single point, 122 runs (spin-polarised): from 43 s (14 atoms, 160 k-points) to 6.9 min (28 atoms, 80 k-points) on 16 vCPUs (Intel Xeon), summing to 5.8 h.", "phonopy, phonon spectrum and thermal properties from given force constants (14 atoms): 1 s on 4 vCPUs (AMD EPYC).", "phonopy, phonon density of states from given force constants (14 atoms): 1 s on 4 vCPUs (AMD EPYC).", "phonopy, phonon dispersion from given force constants (14 atoms): 1 s on 4 vCPUs (AMD EPYC).", "Together these used 93 vCPU-hours."]}}